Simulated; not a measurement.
{"formula": "Sr2Au2Ga", "space_group": "C2/c", "property": "electric field gradients and quadrupole couplings", "method": {"name": "r²SCAN", "program": "dft", "known_error": "These runs use's own PAW data, which differ from the ground state's."}, "notes": ["The gradients are for atoms at rest. Vzz is the tensor's principal value of largest size. A coupling is the size of eQVzz/h, for the isotope's tabulated quadrupole moment Q (Stone, IAEA, INDC(NDS)-0833, 2021).", "Spin–orbit coupling is left out, which can move the gradients at and beside Au. In our tests it moved some heavy elements' by next to nothing, and Bi's in Bi₂Se₃ by over half."], "caution": "Some of these results are doubtful; see the notes after them.", "values": {"sites": {"Sr": {"Vzz_1e21_V_per_m2": 4.29, "asymmetry": 0.85, "isotope": "87Sr", "quadrupole_coupling_size_MHz": 31.6, "highest_NQR_line_MHz": 4.95}, "Au": {"Vzz_1e21_V_per_m2": 31.3, "asymmetry": 0.23, "Vzz_axis": "at 88° to its shortest bond (to Ga)", "isotope": "197Au", "quadrupole_coupling_size_MHz": 414, "highest_NQR_line_MHz": 209}, "Ga": {"Vzz_1e21_V_per_m2": -1.01, "asymmetry": 0.81, "isotope": "69Ga", "quadrupole_coupling_size_MHz": 4.18, "highest_NQR_line_MHz": 2.31}}}, "structure": {"cell": {"a": 10.7, "b": 6.045, "c": 8.253, "beta": 103.96}, "sites": [["Sr", "8f", 0.1509, 0.1334, 0.1506], ["Au", "8f", 0.1294, 0.3701, 0.4937], ["Ga", "4e", 0, 0.6396, 0.25]], "relaxed_in": "r²SCAN", "starting_structure": "a calculated one, made by putting other elements into a structure from the Materials Project or the Crystallography Open Database and relaxing it with the learned potential PET-OMat"}, "ground_state": {"method": "r²SCAN", "program": "dft", "energy_above_hull_meV_per_atom": 67, "magnetic_order": "none"}, "notes_on_the_results": {"notes": ["By Löwdin's projections in the DFT code, Au's d orbitals hold 9.65 electrons, and dxy + dx²−y² − (dxz + dyz)/2 − dz² is −0.01, with z along the axis of Vzz. These counts move charge from anions to cations, so they compare only between sites with like neighbours, and to about 0.03 electron. A positive imbalance makes Vzz more positive, but uneven p orbitals, which aren't counted, often outweigh it.", "The gradient at Au is less sure than the known error says. Those of linear gold(I) were 11 to 38% too small, and those of square-planar gold(III) up to 1.9 mm/s off, most of all where the measured one is near zero.", "At Sr and Ga, a coarser mesh of k-points may change the gradient by up to a quarter, or by 0.04 × 10²¹ V/m² where it is small.", "Where the asymmetry is near 1, Vzz's sign and axis say little."]}, "run_times": {"this_property": ["r²SCAN single point with electric field gradients (10 atoms, 1,568 k-points): 60 s on 16 vCPUs (Intel Xeon).", "r²SCAN single point with electric field gradients on a coarser k-mesh as a check (10 atoms, 784 k-points): 1.8 min on 4 vCPUs (Intel Xeon).", "r²SCAN single point (10 atoms, 320 k-points): 17 s on 16 vCPUs (AMD EPYC).", "Together these used 28 vCPU-minutes."]}}